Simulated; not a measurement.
{"formula": "InPS4", "space_group": "I-4", "property": "a U for most anions' p and metals' d shells, and the gap", "method": {"name": "ACBN0, starting from the crystal as relaxed in r²SCAN", "program": "Octopus 16.4; Quantum ESPRESSO 7.5", "run_in": "PBEsol+U by ACBN0", "as_run": ["Octopus calculated a U, less its J, for each shell below, from its own orbitals and occupations by ACBN0, self-consistently in PBEsol, without spin or spin–orbit coupling and with no atom moved."], "by_quantity": ["band gap: PBEsol with ACBN0's U's"], "in_general": "ACBN0 gives most anions' p shells and most metals' filled or filling d shells a U, from their Hartree–Fock energy, self-consistently in PBEsol without spin–orbit coupling. Its orbitals aren't orthogonalised, which can change gaps by 1 eV. A magnet starts from its ground state's order, and its orbitals' states aren't searched. On 67 crystals, four magnetic, our tests missed measured gaps by 0.5 eV on average, and by up to 2.4. Octopus calculates the U's and the bands, and Quantum ESPRESSO checks the gap with the same U's. Our own scripts read the gaps from them."}, "notes": ["Octopus calculated a U, less its J, for each shell below, from its own orbitals and occupations by ACBN0, self-consistently in PBEsol, without spin or spin–orbit coupling and with no atom moved.", "The band edges were sought on the k-mesh, and at the ground state's own edges and nearest valleys."], "structure": {"cell": {"a": 5.757, "c": 9.043}, "sites": [["In", "2a", 0, 0, 0], ["P", "2c", 0, 0.5, 0.25], ["S", "8g", 0.1953, 0.2688, 0.3693]], "relaxed_in": "r²SCAN", "starting_structure": "a measured one from the Crystallography Open Database"}, "values": {"band_gap_by_ACBN0_in_eV": 3.27, "mean_U_of_the_most_electronegative_anion's_p_shell_by_ACBN0_in_eV": 4.4}, "notes_on_the_results": {"notes": ["Hubbard U: In 4d 15.95, P 3p 0.92 and S 3p 4.40 eV. No other shell gets one. A state counts towards a U by its share on that shell, so the U is smaller, often by half, where the shell's band mixes with another.", "Band gap: those U's give 3.27 eV (Quantum ESPRESSO, which checks it, gives 3.29 eV). It is indirect, and the least direct one is 3.36 eV. In plain PBEsol, on the same structure, the gap is 2.32 eV."]}, "run_times": {"this_calculation": ["Octopus, PBEsol ACBN0 self-consistent DFT+U ground state with a second run without U (6 atoms, 4×4×4 k-mesh, 36×34×36 real-space grid): 4.8 min on 16 vCPUs (AMD EPYC)."]}}